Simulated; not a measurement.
{"formula": "ScTiRu2", "space_group": "Fm-3m", "property": "surface energy and work function", "of": {"face": "(1 1 1)", "termination": "half a plane of Sc, with Ru at 0.90 Å beneath it as cut"}, "method": {"name": "r²SCAN on a slab", "program": "dft", "known_error": "In our r²SCAN tests, work functions were 0.2 eV too low on average and up to 0.7 (37 faces of 16 crystals), and five elements' mean surface energies within 21% of measurement; compounds' are untested."}, "notes": ["The surface stress is rough: in our test on one face of a metal, it went from 0.8 to 1.9 N/m with the mesh and the thickness.", "The cut leaves half of one plane on each side, and a face that ends in a whole plane can have very different values.", "The cut breaks 23.7 Sc–Ru (2.71 Å), 17.7 Ru–Ru (3.12 Å), 17.7 Sc–Ti (3.12 Å) and 11.8 Ti–Ru (2.71 Å) bonds per nm², for the two new faces together.", "The slab is bare and stoichiometric. A learned potential (PET-OMat) chose its cut and starting positions, from which r²SCAN relaxed it. A reconstruction may have been missed, and no other thickness was tried."], "values": {"surface_energy_J_per_m2": 2.65, "work_function_eV": 3.55, "tensile_surface_stress_averaged_over_directions_N_per_m": 3.1, "outer_atoms_move_out_from_slab_middle_A": {"Sc": -0.07}}, "structure": {"cell": {"a": 6.248}, "sites": [["Sc", "4a", 0, 0, 0], ["Ti", "4b", 0.5, 0.5, 0.5], ["Ru", "8c", 0.25, 0.25, 0.25]], "relaxed_in": "r²SCAN", "starting_structure": "a calculated one from the Materials Project", "slab": {"atoms": 32, "thickness_A": 14.4, "surface_cell": {"a": 4.42, "b": 7.65, "gamma": 90.0}}}, "ground_state": {"method": "r²SCAN", "program": "dft", "energy_above_hull_meV_per_atom": 23, "magnetic_order": "none"}, "notes_on_the_results": {"notes": ["Another cut of this face gives 2.58 J/m², as the mean of its two sides.", "Another cut of this face gives 2.57 J/m², as the mean of its two sides.", "The remaining notes are on the crystal's structure and ground state.", "The crystal lies 23 meV per atom above another structure of this formula, one from OQMD in space group P4/mmm."]}, "run_times": {"this_property": ["The learned potential PET-OMat, first guess at the structure, which DFT may not use (4 atoms): 11 s on 4 vCPUs (Intel Xeon).", "The learned potential PET-OMat, screening and relaxations of candidate slabs, 3 runs (at most 112 atoms): from 20 s (1 face) to 49 s (8 faces) on 16 vCPUs, summing to 91 s.", "r²SCAN relaxation in a fixed cell (28 atoms, 54 k-points, cell with vacuum, 5 steps): 97 s on 4 vCPUs (Intel Xeon 6975P-C).", "r²SCAN relaxation in a fixed cell, 5 runs (cell with vacuum): from 12 s (16 atoms, 81 k-points, 4 steps) to 84 s (32 atoms, 45 k-points, 7 steps) on 16 vCPUs (Intel Xeon), summing to 4.5 min.", "r²SCAN single point, 7 runs: from 36 s (4 atoms, 3,510 k-points) to 6.6 min (32 atoms, 104 k-points, cell with vacuum) on 4 vCPUs, summing to 13 min.", "r²SCAN single point, 4 runs (cell with vacuum): from 26 s (16 atoms, 169 k-points) to 57 s (32 atoms, 104 k-points) on 16 vCPUs, summing to 2.9 min.", "Together these used 3.3 vCPU-hours.", "These runs were for 6 cuts of its faces together."]}}